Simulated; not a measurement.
{"formula": "Sr3Ta6Si4O26", "space_group": "P-62m", "property": "relaxed structure and formation energy", "method": {"name": "r²SCAN", "program": "dft", "known_error": "On oxides and halides in our tests, it missed measured formation enthalpies by 0.07 eV per atom and volumes by 1% on average. Its competing phases and elements may have used any of our builds. Put on one zero, their energies agreed within 0.13 meV per atom in nine of ten, but about one magnetic run in fifty ended in another state."}, "notes": ["The values with spin–orbit coupling rest on a further run, with no atom moved. All the others leave it out.", "The hull is built from a list of measured and predicted phases of these elements, in the same method. Most of those were relaxed by a learned potential and then loosely by DFT, which in a few left the potential's cell as it was.", "In our tests the cohesive energies of 22 transition metals missed by 0.4 eV per atom on average, and a compound carries its elements' errors in proportion.", "A label such as O1 counts that element's sites, in the structure's order.", "Our list of phases has no other structure of this formula, so none was compared.", "In a wide-gap oxide of Ti, V, Nb, Ta, Mo or W, the gap in r²SCAN is typically 0 to 15% below the measured edge of absorption, by our tests."], "structure": {"cell": {"a": 8.932, "c": 7.633}, "sites": [["Sr", "3f", 0.3993, 0, 0], ["Ta", "6i", 0.7616, 0, 0.255], ["Si", "4h", "1/3", "2/3", 0.2891], ["O", "2d", "1/3", "2/3", 0.5], ["O", "3f", 0.7848, 0, 0], ["O", "3g", 0.713, 0, 0.5], ["O", "6i", 0.187, 0, 0.2713], ["O", "12l", 0.1774, 0.6868, 0.2061]], "relaxed_in": "r²SCAN", "before_relaxation": {"source": "a measured one from the Crystallography Open Database", "space_group": "P-62m", "cell": {"a": 8.913, "c": 7.633}, "sites": [["Sr", "3f", 0.411, 0, 0], ["Ta", "6i", 0.758, 0, 0.259], ["Si", "4h", "1/3", "2/3", 0.291], ["O", "2d", "1/3", "2/3", 0.5], ["O", "3f", 0.788, 0, 0], ["O", "3g", 0.693, 0, 0.5], ["O", "6i", 0.201, 0, 0.254], ["O", "12l", 0.169, 0.671, 0.222]]}}, "values": {"formation_energy_eV_per_atom": -3.207, "energy_above_hull_meV_per_atom": 5, "cohesive_energy_eV_per_atom": 6.94, "band_gap_eV": 3.73, "gap_is_direct": true, "least_direct_gap_eV": 3.73, "density_g_per_cm3": 5.91, "volume_Å3_per_atom": 13.52, "magnetic_order": "none", "formation_energy_with_spin_orbit_eV_per_atom": -3.205, "band_gap_with_spin_orbit_eV": 3.69, "least_direct_gap_with_spin_orbit_eV": 3.69, "dimensions_of_bonding": 3, "is_polar": false, "nearest_neighbours_Å": {"Si–O": 1.61, "Ta–O": 1.92, "Sr–O": 2.74}, "neighbours": {"Sr": "12 O at 2.74 to 3.09 Å [1 more O at 3.44 Å]", "Ta": "6 O at 1.92 to 2.04 Å [TaO₆ octahedron, angles 84 to 96°]", "Si": "4 O (1 at 1.61 and 3 at 1.62 Å) [SiO₄ tetrahedron, angles 106 to 113°]", "O1": "2 Si at 1.61 Å (180° apart)", "O2": "2 Ta at 1.96 Å (168° apart) and 2 Sr at 3.09 Å", "O3": "2 Ta at 1.92 Å (154° apart)", "O4": "2 Ta at 1.95 Å (143° apart) and 1 Sr at 2.81 Å", "O5": "1 Si at 1.62 Å, 1 Ta at 2.04 Å (Si–O–Ta 145°) and 2 Sr at 2.74 and 2.95 Å"}, "shortest_distances_of_other_pairs_Å": {"Si–Si": 3.22, "Ta–Si": 3.49, "Sr–Si": 3.51, "Sr–Ta": 3.67, "Ta–Ta": 3.69}, "lowest_mixture_of_other_formulas": [{"formula": "SrTa2O6", "space_group": "Pnma", "share_of_atoms": 0.692, "formation_energy_eV_per_atom": -3.296, "structure_is_from": "the Materials Project"}, {"formula": "SiO2", "space_group": "P3_221", "share_of_atoms": 0.308, "formation_energy_eV_per_atom": -3.021, "structure_is_from": "the Materials Project"}], "energy_above_that_mixture_meV_per_atom": 5}, "measured": ["Measured at an unlisted temperature: a = 8.913 Å and c = 7.633 Å (Choisnet et al., Materials Research Bulletin, 1976; COD 1001103). The relaxed volume is 0.4% larger. In the measured cell, the relaxed fractional coordinates put every atom within 0.19 Å of its measured place.", "Measured: volume 13.47 Å³/atom (diffraction)."], "notes_on_the_results": {"notes": ["DFT reaches this structure both by itself and after a learned potential has taken the relaxation's first steps. No distortion of lower symmetry was looked for, except any that an order of spins or orbitals brings, so the crystal may be unstable against one.", "Through its 12 O, Sr shares faces with 4 Ta, edges with 4 Sr, 2 Ta and 4 Si, and corners with 2 Sr. Through its 6 O, Ta shares faces with 2 Sr, an edge with 1 Sr, and corners with 4 Ta (Ta–O–Ta 143 to 168°) and 2 Si. Through its 4 O, Si shares edges with 3 Sr, and corners with 3 Ta and 1 Si (Si–O–Si 180°).", "The formation energy is relative to fcc Sr (ferromagnetic in r²SCAN, unlike the real metal; the moments lower that metal by about 8 meV per Sr atom), bcc Ta, diamond Si and O₂ molecules.", "The relaxed crystal is itself among the listed phases, one from the Materials Project, and the Materials Project or the COD lists a sample in its space group.", "No moments survive from a start with parallel spins.", "The band gap is direct, at Γ."]}, "run_times": {"relaxation_and_ground_state": ["The learned potential PET-MAD, first guess at the structure, which DFT may not use (39 atoms): 12 s on 4 vCPUs (AMD EPYC).", "r²SCAN single point, 3 runs (39 atoms, 3×3×3 k-mesh): from 28 s to 52 s (spin-polarised) on 4 vCPUs (AMD EPYC), summing to 2.2 min.", "r²SCAN single point (39 atoms, 5×5×5 k-mesh): 18 s on 16 vCPUs (AMD EPYC).", "r²SCAN relaxation, 2 runs (39 atoms, 3×3×3 k-mesh): 19 s (5 steps) and 20 s (6 steps) on 16 vCPUs (AMD EPYC).", "r²SCAN single point with band energies (39 atoms, 3×3×3 k-mesh, bands at 40 k-points): 34 s on 16 vCPUs (AMD EPYC).", "r²SCAN single point with band energies (39 atoms, 3×3×3 k-mesh, bands at 3 k-points): 32 s on 4 vCPUs (AMD EPYC).", "r²SCAN+SOC single point with band energies (39 atoms, 3×3×3 k-mesh, bands at 9 k-points): 43 s on 16 vCPUs (AMD EPYC).", "Together these used 47 vCPU-minutes."]}}